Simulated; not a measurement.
{"formula": "Cd3SiO5", "space_group": "P4/nmm", "property": "relaxed structure and formation energy", "method": {"name": "r²SCAN", "program": "dft", "known_error": "On oxides and halides in our tests, it missed measured formation enthalpies by 0.07 eV per atom and volumes by 1% on average. Its competing phases and elements may have used one too. Put on one zero, their energies agreed within 0.13 meV per atom in nine of ten, but about one magnetic run in fifty ended in another state."}, "notes": ["A learned potential took the relaxation's first steps, and DFT finished it. No distortion of lower symmetry was looked for, except any that an order of spins or orbitals brings, so the crystal may be unstable against one.", "The hull is built from a list of measured and predicted phases of these elements, in the same method. Most of those were relaxed by a learned potential and then loosely by DFT, which in a few left the potential's cell as it was.", "A label such as Cd1 counts that element's sites, in the structure's order.", "The formation energy is relative to hcp Cd, diamond Si and O₂ molecules.", "Our list of phases has no other structure of this formula, so none was compared.", "The gap of an oxide of Zn, Cd, In or tetravalent Sn in r²SCAN is often half the real one."], "structure": {"origin_choice": 2, "cell": {"a": 6.827, "c": 4.997}, "sites": [["Cd", "2c", 0.25, 0.25, 0.4647], ["Cd", "4d", 0, 0, 0], ["Si", "2b", 0.75, 0.25, 0.5], ["O", "2c", 0.25, 0.25, 0.8938], ["O", "8i", 0.25, 0.5607, 0.3008]], "relaxed_in": "r²SCAN", "before_relaxation": {"source": "a calculated one from the Materials Project", "space_group": "P4/nmm", "origin_choice": 2, "cell": {"a": 6.837, "c": 5.015}, "sites": [["Cd", "2c", 0.25, 0.25, 0.466], ["Cd", "4d", 0, 0, 0], ["Si", "2b", 0.75, 0.25, 0.5], ["O", "2c", 0.25, 0.25, 0.8955], ["O", "8i", 0.25, 0.5608, 0.3014]]}}, "values": {"formation_energy_eV_per_atom": -1.891, "energy_above_hull_meV_per_atom": 1, "cohesive_energy_eV_per_atom": 4.34, "band_gap_eV": 1.56, "gap_is_direct": true, "least_direct_gap_eV": 1.56, "density_g_per_cm3": 6.35, "volume_Å3_per_atom": 12.94, "magnetic_order": "none", "dimensions_of_bonding": 3, "is_polar": false, "nearest_neighbours_Å": {"Si–O": 1.63, "Cd–O": 2.14}, "neighbours": {"Cd1": "5 O (1 at 2.14 and 4 at 2.27 Å) [CdO₅ square pyramid; 1 more O at 2.85 Å]", "Cd2": "6 O (4 at 2.31 and 2 at 2.47 Å) [CdO₆ octahedron, angles 76 to 104°]", "Si": "4 O at 1.63 Å [SiO₄ tetrahedron, angles 105 to 112°]", "O1": "5 Cd (1 at 2.14 and 4 at 2.47 Å)", "O2": "1 Si at 1.63 Å and 3 Cd (1 at 2.27 and 2 at 2.31 Å)"}, "shortest_distances_of_other_pairs_Å": {"Cd–Cd": 3.35, "Cd–Si": 3.42}, "lowest_mixture_of_other_formulas": [{"formula": "Cd2SiO4", "space_group": "Fddd", "share_of_atoms": 0.778, "formation_energy_eV_per_atom": -2.073, "structure_is_from": "the Materials Project"}, {"formula": "CdO", "space_group": "Fm-3m", "share_of_atoms": 0.222, "formation_energy_eV_per_atom": -1.257, "structure_is_from": "the Materials Project"}], "energy_above_that_mixture_meV_per_atom": 1}, "notes_on_the_results": {"notes": ["Through its 5 O, Cd1 shares edges with 4 Cd, and corners with 4 Cd (Cd–O–Cd 102°) and 4 Si. Through its 6 O, Cd2 shares edges with 6 Cd, and corners with 4 Cd (Cd–O–Cd 102 to 155°) and 4 Si. Through its 4 O, Si shares corners with 12 Cd.", "The relaxed crystal is itself among the listed phases, one from the Materials Project, and the Materials Project or the COD lists a sample in its space group.", "No moments survive from a start with parallel spins.", "The band gap is direct, at Γ."]}, "run_times": {"relaxation_and_ground_state": ["r²SCAN single point, 2 runs (18 atoms): 19 s (160 k-points) and 20 s (48 k-points, spin-polarised) on 4 vCPUs (AMD EPYC).", "r²SCAN relaxation (18 atoms, 48 k-points, 5 steps): 12 s on 4 vCPUs (AMD EPYC).", "r²SCAN single point with band energies, 2 runs (18 atoms, 48 k-points): 13 s (bands at 3 k-points) and 18 s (bands at 46 k-points) on 4 vCPUs (AMD EPYC).", "Together these used 5.5 vCPU-minutes."]}}